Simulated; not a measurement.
{"material": "Ruddlesden–Popper Ba₄Ti₃O₁₀, as a (001) film at 0% biaxial strain", "wanted": "its permittivity, soft modes and gap, as a capacitor's dielectric", "series": ["Ruddlesden–Popper A₄Ti₃O₁₀, as a (001) film at 0% biaxial strain: A changes", "Ruddlesden–Popper Baₙ₊₁TiₙO₃ₙ₊₁, as a (001) film at 0% biaxial strain: n changes", "Ruddlesden–Popper Ba₄Ti₃O₁₀, as a (001) film under biaxial strain: the strain changes", "Ruddlesden–Popper Ba₄M₃O₁₀, as a (001) film at 0% biaxial strain: M changes"], "method": "Plane-wave PAW DFT in VASP 6.6.1 (a patched build, r10), at 0 K and without spin, in a neutral periodic cell, Ba₈Ti₆O₂₀. It has a cutoff of 600 eV, mostly the GW potentials, a correction for Pulay stress, and 16 k-points, moved a quarter of a step off Γ. The learned potential PET-MAD searched for distortions from 33 shaken starts, and PBEsol relaxed its lowest 3 minima and went on from the lowest. Each functional relaxed the atoms and the lattice itself, and went on downhill wherever a vibration at Γ was unstable, alone or with a strain, whose stiffness was taken from the learned potential. So only distortions with this cell's period were tried. The film is a bulk cell with no surfaces, which can stretch and shear out of its plane. Its strain is counted from the stress-free cell's lattice in the same functional, made tetragonal at its own volume, and is positive in tension. Force constants are by central differences: along all 99 directions in PBEsol, and along the soft and polar ones (13 in r²SCAN+rVV10 and 14 in the LDA) in the others, with PBEsol's between the rest. Optical permittivities and Born charges are by perturbation theory, which VASP doesn't have for meta-GGAs. So each permittivity that is labelled r²SCAN+rVV10 has that functional's structure and forces, but PBEsol's optical part and Born charges on that structure. For fields of 1 MV/cm, the atoms are relaxed at fixed strain under the field's forces on their zero-field Born charges, with the symmetry that the field leaves. Gaps are on a finer mesh through Γ. A hybrid's is for the r²SCAN+rVV10 structure, as PBEsol's gap there plus the hybrid's change from it on a coarse mesh. The dielectric-dependent hybrid is PBE0 with its share of exact exchange set to 1 over PBEsol's mean optical permittivity there.", "definitions": "Permittivities are relative and at fixed strain, for one domain with classical ions at 0 K, and have no part from moving walls, hopping defects or carriers. a, b and c are the conventional axes of the ideal Ruddlesden–Popper structure, as this cell deforms them. Where it shears them, values along a, b and c are along the three perpendicular directions that lie nearest to them. A mean is a third of the trace. A numerical range is for every force constant being 0.1 eV/Å² stiffer or softer, and a permittivity is given as over a value where a direction that carries a dipole is too flat to resolve. The permittivity between two fields is the change in electric displacement over the change in field, each applied to the relaxed cell. An axis's soft mode is the lowest transverse vibration that gives at least a tenth of the ions' permittivity along it, or else the one that gives most. Where several give about a tenth, a slight change in the forces can change which that is. Even with no strain, a film's plane can split equal vibrations, and so their share. Vibrations within 5 per cm of each other count as one. A negative frequency is an imaginary one. A polar distortion is one that allows a polarisation which the ions on their ideal sites wouldn't, and may be only a dopant's off-centring. Shifts are from the nearest ideal sites, less the anions' mean shift. Their polarisation has no part from the electrons, and includes that of the atoms that move around a dopant or vacancy, which isn't ferroelectricity. Space groups hold within 0.012 Å, and coordinations are Hoppe's effective ones. A cell's framework is the bonds of the cations on Ti's sites, up to 1.3 times each one's mean length. The cell counts as its phase while it keeps most of the ideal framework's bonds, gains few others, and keeps roughly its shape, so it may be tilted, distorted, or rebuilt around a dopant.", "known_errors": ["Against measurements, where the first method is judged by marks that were set beforehand. In these checks alone, a cell with any polar distortion counts as having a 1/ε of 0, since none of the measured crystals is ferroelectric.", "1/ε of titanates and KTaO₃ at room temperature, in r²SCAN+rVV10, PBEsol and the LDA: 5 values are off by a mean 46%, 61% and 32%, or with signs −43%, −61% and −12% (mark 20%). That misses. Scored again afterwards, with each polar cell's own permittivity: 5 values are off by a mean 36%, 42% and 32%, or with signs −33%, −41% and −12%.", "1/ε of rutile, titanates and BaZrO₃ under 50 K, in r²SCAN+rVV10, PBEsol and the LDA: 6 values are off by a mean 32%, 49% and 31%, or with signs −27%, −49% and −2.7% (mark 20%). That misses.", "1/ε between undoped oxides or their axes, in r²SCAN+rVV10, PBEsol and the LDA: 20 changes are off by 23%, 24% and 26% of their mean size (mark 50%); the sign is right in 20, 20 and 20 of 20 (mark 80%). That passes. Scored again afterwards, with each polar cell's own permittivity: 20 changes are off by 24%, 26% and 26% of their mean size; the sign is right in 20, 19 and 20 of 20.", "Whether a crystal, alloy or strained film is ferroelectric when cold, in r²SCAN+rVV10, PBEsol and the LDA: it's right in 17, 15 and 17 of 19 (mark 80%). That passes.", "Anatase's soft mode under strain, with no measurement on strained rutile, in r²SCAN+rVV10, PBEsol and the LDA: 3 changes are off by 113%, 121% and 62% of their mean size (mark 50%); the sign is right in 3, 3 and 3 of 3 (mark 100%). That misses.", "SrTiO₃'s permittivity between ±1 MV/cm at room temperature, from a fit that is probably extrapolated, and which of two directions in rutile a field lowers more, in r²SCAN+rVV10, PBEsol and the LDA: 1 value is off by 39%, 54% and 17%, or with signs 39%, 54% and 17% (mark 30%); the sign is right in 1, 1 and 1 of 1 (mark 100%). That misses.", "Undoped oxides' soft modes at room temperature, in r²SCAN+rVV10, PBEsol and the LDA: 11 values are off by a mean 17%, 27% and 15%, or with signs −14%, −27% and −9% (mark 15%). That misses.", "Lattice constants from rutile to RuO₂, IrO₂ and SnO₂, in r²SCAN+rVV10, PBEsol and the LDA: 6 changes are off by 10%, 17% and 16% of their mean size (mark 20%); the sign is right in 6, 6 and 6 of 6 (mark 100%). That passes.", "Undoped oxides' lattice constants at room temperature, in r²SCAN+rVV10, PBEsol and the LDA: 12 values are off by a mean 0.2%, 0.3% and 1.2%, or with signs −0.2%, −0.3% and −1.2% (mark 0.5%). That passes.", "Undoped oxides' optical permittivity, which for the first method is PBEsol's on its structure, in r²SCAN+rVV10, PBEsol and the LDA: 7 values are off by a mean 15%, 16% and 15%, or with signs 15%, 16% and 15% (mark 10%). That misses.", "Undoped oxides' gaps, mostly optical ones, in HSE06, the dielectric-dependent hybrid, r²SCAN+rVV10, PBEsol and the LDA: 18 values are off by a mean 8%, 6%, 29%, 42% and 40%, or with signs −2.6%, 3.0%, −29%, −42% and −40% (mark 10%); 11 changes are off by 38%, 20%, 38%, 48% and 43% of their mean size (mark 50%); the sign is right in 10, 11, 10, 9 and 10 of 11 (mark 80%). That passes.", "A ferroelectric cell's permittivity is that of one frozen domain. So a dopant or strain that makes it more polar can lower it here, and yet raise it at room temperature, by bringing the Curie point nearer. No such permittivity has a check against measurements.", "A finer k-mesh moved a soft mode's force constant by up to 0.1 eV/Å² in rutile, anatase and SrTiO₃, which is about 3% of a permittivity of 100, and 30% of one of 1,000. Equivalent axes can differ by as much. Four cases were repeated whole on finer meshes, which moved their gaps by under 1%.", "In the first 63 repeats in Quantum ESPRESSO, with other potentials, PBEsol's 1/ε differed by a median 3%. Soft crystals differed more: KTaO₃'s permittivity was about 330 here and 2,500 there, and BaO's 109 and 75.", "The learned potential slightly favours polar forms. Of the first 135 cells that were searched again from another seed, two ended lower, by 1 and 4 meV per formula unit. "], "doubts": ["Some of these results are doubtful; see the notes after them."], "static_permittivity_normal_to_the_film": {"r²SCAN+rVV10": 38.0, "PBEsol": 39.1, "LDA": 37.1}, "static_permittivity_along_a_b_c": {"r²SCAN+rVV10": [49.6, 49.6, 38.0], "PBEsol": [59.9, 59.9, 39.1], "LDA": [130, 130, 37.1]}, "mean_static_permittivity": {"r²SCAN+rVV10": 45.7, "PBEsol": 53.0, "LDA": 98.7}, "principal_static_permittivities": {"r²SCAN+rVV10": [37.6, 38.0, 61.6], "PBEsol": [39.1, 46.1, 73.8], "LDA": [37.1, 100.0, 159]}, "optical_permittivity_along_a_b_c": {"PBEsol on the r²SCAN+rVV10 structure": [5.58, 5.58, 5.63], "PBEsol": [5.64, 5.64, 5.65], "LDA": [5.87, 5.87, 5.75]}, "normal to the film": {"static_permittivity's_numerical_range": {"r²SCAN+rVV10": [37.4, 38.6], "PBEsol": [38.5, 39.8], "LDA": [36.5, 37.6]}, "permittivity_between_fields_of_±1_MV_per_cm": {"r²SCAN+rVV10": 37.9, "PBEsol": 39.0, "LDA": 37.0}, "polarisation_gained_in_each_field_uC_per_cm2": {"r²SCAN+rVV10": [3.27, 3.27], "PBEsol": [3.37, 3.37], "LDA": [3.19, 3.19]}, "energy_stored_in_each_field_J_per_cm3": {"r²SCAN+rVV10": [1.63, 1.63], "PBEsol": [1.68, 1.68], "LDA": [1.59, 1.59]}}, "soft_mode_along_a_b_c_per_cm": {"r²SCAN+rVV10": [168, 168, 119], "PBEsol": [153, 153, 116], "LDA": [117, 117, 122]}, "its_share_of_the_ions'_permittivity": {"r²SCAN+rVV10": [0.4, 0.4], "PBEsol": [0.39, 0.39, 0.16], "LDA": [0.6, 0.6, 0.14]}, "the_cell's_lowest_and_highest_optical_vibration_per_cm": {"PBEsol": [62, 755]}, "gap_eV": {"r²SCAN+rVV10": 2.61, "PBEsol": 2.18, "LDA": 1.98, "HSE06": 3.75, "dielectric-dependent hybrid": 3.83}, "dielectric-dependent_hybrid's_share_of_exact_exchange": 0.179, "space_group": {"r²SCAN+rVV10": "Fmm2, with a polar distortion", "PBEsol": "Fmm2, with a polar distortion", "LDA": "Fmm2, with a polar distortion"}, "a_b_c_A": {"r²SCAN+rVV10": [4.015, 4.015, 29.117], "PBEsol": [3.999, 3.999, 29.002], "LDA": [3.95, 3.95, 28.807]}, "angles_deg": {"r²SCAN+rVV10": [90.0, 90.0, 90.0], "PBEsol": [90.0, 90.0, 90.0], "LDA": [90.0, 90.0, 90.0]}, "volume_per_formula_unit_A3": {"r²SCAN+rVV10": 234.67, "PBEsol": 231.85, "LDA": 224.77}, "mean_polar_shift_of_Ti_along_a_b_c_A": {"r²SCAN+rVV10": [-0.101, -0.101, 0.0], "PBEsol": [-0.094, -0.094, 0.0], "LDA": [-0.058, -0.058, 0.0]}, "polarisation_of_the_ions'_shifts_by_formal_charges_uC_per_cm2": {"r²SCAN+rVV10": 15.7, "PBEsol": 15.0, "LDA": 9.5}, "mean_angle_at_the_anions_that_join_octahedra_deg": {"r²SCAN+rVV10": 174.2, "PBEsol": 174.5, "LDA": 176.4}, "as_a_film": {"normal_along_a_b_c": [0.0, 0.0, 1.0], "mean_stress_in_the_plane_GPa": {"r²SCAN+rVV10": 0.0, "PBEsol": 0.0, "LDA": 0.0}, "energy_over_the_stress-free_cell_meV_per_formula_unit": {"r²SCAN+rVV10": 0.5, "PBEsol": 0.3, "LDA": 0.0}}, "what_explains_them_in_r²SCAN+rVV10": {"by_element": {"Ba": {"mean_bond_A": 2.808, "shortest_bond_A": 2.733, "coordination": 10.4, "largest_shift_A": 0.09, "mean_PBEsol_born_charge_along_a_b_c_e": [2.75, 2.75, 2.83]}, "Ti": {"mean_bond_A": 1.967, "shortest_bond_A": 1.873, "coordination": 5.5, "largest_shift_A": 0.15, "mean_PBEsol_born_charge_along_a_b_c_e": [6.18, 6.18, 5.89]}, "O": {"largest_shift_A": 0.11, "mean_PBEsol_born_charge_along_a_b_c_e": [-2.96, -2.96, -2.9]}}, "framework's_bonds": {"ideal": 36, "lost": 0, "new": 0}, "valence_edge": {"over_the_mean_potential_at_the_oxygen_cores_eV": 121.96, "elements'_shares": {"O": 0.98}}, "conduction_edge": {"over_the_mean_potential_at_the_oxygen_cores_eV": 124.58, "elements'_shares": {"Ti": 0.9, "O": 0.09}}}, "changes": {"from": "Ruddlesden–Popper Ba₄Ti₃O₁₀, stress-free", "1000 over the mean static permittivity": {"r²SCAN+rVV10": -0.2, "PBEsol": -0.3, "LDA": -0.2, "methods_agree_on_the_sign": "too close to tell"}, "the gap, in eV": {"r²SCAN+rVV10": -0.01, "PBEsol": -0.01, "LDA": 0.0, "HSE06": 0.0, "dielectric-dependent hybrid": -0.01, "methods_agree_on_the_sign": "too close to tell"}}, "r²SCAN+rVV10_structure": {"cell_A": [[4.015, 4.015, 0.0], [4.015, -4.015, 0.0], [-2.007, -2.007, -14.559]], "fractional_positions": {"Ba": "0.1970 0.5000 0.4036; 0.0615 0.5000 0.1355; 0.6970 0.0000 0.4036; 0.2934 0.0000 0.5964; 0.5615 0.0000 0.1355; 0.4260 0.0000 0.8645; 0.7934 0.5000 0.5964; 0.9260 0.5000 0.8645", "Ti": "0.3459 0.5000 0.7252; 0.1207 0.0000 0.2748; 0.8459 0.0000 0.7252; 0.9805 0.0000 0.0000; 0.6207 0.5000 0.2748; 0.4805 0.5000 0.0000", "O": "0.1206 0.2541 0.7260; 0.1206 0.7459 0.7260; 0.3020 0.5000 0.5925; 0.4387 0.5000 0.8638; 0.3945 0.2541 0.2740; 0.6206 0.2459 0.7260; 0.2096 0.0000 0.4075; 0.8020 0.0000 0.5925; 0.0748 0.0000 0.1362; 0.9387 0.0000 0.8638; 0.2598 0.2549 0.0000; 0.3945 0.7459 0.2740; 0.6206 0.7541 0.7260; 0.2598 0.7451 0.0000; 0.8945 0.7541 0.2740; 0.8945 0.2459 0.2740; 0.7096 0.5000 0.4075; 0.5748 0.5000 0.1362; 0.7598 0.7549 0.0000; 0.7598 0.2451 0.0000"}}, "notes_on_the_results": {"doubts": ["In r²SCAN+rVV10, PBEsol and the LDA the cell is polar, so its permittivity may be a frozen ferroelectric's, and far from that at room temperature."]}, "run_times": ["a search with the learned potential PET-MAD, 2 runs (34 atoms): 143 to 174 s each on 16 vCPUs (AMD EPYC).", "PBEsol relaxation in VASP, 9 runs (34 atoms): 423 to 1,261 s each on 32 vCPUs (AMD EPYC, Intel Xeon).", "PBEsol forces on displaced atoms in VASP, 8 runs (34 atoms): 983 to 2,198 s each on 32 vCPUs (AMD EPYC, Intel Xeon).", "r²SCAN+rVV10 relaxation in VASP, 2 runs (34 atoms): 1,880 to 1,884 s each on 32 vCPUs (AMD EPYC).", "PBEsol permittivity and Born charges by perturbation theory in VASP, 3 runs (34 atoms): 1,608 to 3,062 s each on 32 vCPUs (AMD EPYC).", "r²SCAN+rVV10 forces on displaced atoms in VASP, 6 runs (34 atoms): 1,024 to 1,718 s each on 32 vCPUs (AMD EPYC, Intel Xeon).", "r²SCAN+rVV10 relaxation under constant forces in VASP (34 atoms): 1,598 s on 32 vCPUs (AMD EPYC).", "r²SCAN+rVV10 levels on a fine mesh in VASP (34 atoms): 388 s on 32 vCPUs (AMD EPYC).", "PBEsol relaxation under constant forces in VASP (34 atoms): 504 s on 32 vCPUs (AMD EPYC).", "PBEsol levels on a fine mesh in VASP, 3 runs (34 atoms): 165 to 309 s each on 32 vCPUs (AMD EPYC, Intel Xeon).", "LDA relaxation in VASP, 2 runs (34 atoms): 672 to 762 s each on 32 vCPUs (AMD EPYC).", "LDA forces on displaced atoms in VASP, 4 runs (34 atoms): 330 to 1,612 s each on 32 vCPUs (AMD EPYC).", "LDA permittivity and Born charges by perturbation theory in VASP (34 atoms): 2,054 s on 32 vCPUs (AMD EPYC).", "LDA relaxation under constant forces in VASP (34 atoms): 633 s on 32 vCPUs (AMD EPYC).", "LDA levels on a fine mesh in VASP (34 atoms): 208 s on 32 vCPUs (Intel Xeon).", "HSE06 single point in VASP, 2 runs (34 atoms): 1,156 to 1,433 s each on 32 vCPUs (AMD EPYC, Intel Xeon).", "dielectric-dependent hybrid single point in VASP (34 atoms): 980 s on 32 vCPUs (AMD EPYC)."]}